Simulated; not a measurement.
{"formula": "LaScMg4", "space_group": "F-43m", "property": "optical response and colour of a metal", "method": {"name": "r²SCAN", "program": "dft", "known_error": "In our tests on 21 metals, its reflectance near 633 nm missed the measured one by 4 percentage points in the median, but by 19 to 28 in copper, TiN and AuAl₂, and in an earlier test by 38 in VN."}, "notes": ["The spectrum is that of independent particles, without local fields or spin–orbit coupling. The free electrons' damping isn't calculated, but taken as 0.1 eV. The transitions between bands are smeared by 0.1 eV, and their lifetimes, which would smooth peaks and dips, are left out.", "A reflectance is a flat surface's at normal incidence, and the colour is that of its mirror reflection in daylight. They and ε are means over polarisations. The film is free-standing and has that mean ε, and the sunlight is AM1.5G. The sphere is far smaller than the wavelength, and a value for a range is a mean over photon energy. The dip is the lowest clear local minimum from 390 to 750 nm, and its place is only rough.", "r²SCAN misplaces the f levels of La, so the transitions from or to them are unreliable.", "The lowest plasmon is taken as the first energy at which ε₁ rises through zero with an ε₂ under 2, or under 5 if that zero is sharp. The strongest peak of energy loss can lie far higher. Over 8 eV ε₁ often grazes zero, so the plasmon can be many eV wide, and another zero could have counted. Its energy hasn't been tested against measurement."], "structure": {"cell": {"a": 8.524}, "sites": [["La", "4a", 0, 0, 0], ["Sc", "4c", 0.25, 0.25, 0.25], ["Mg", "16e", 0.6244, 0.6244, 0.6244]], "relaxed_in": "r²SCAN", "starting_structure": "a calculated one from the Alexandria database"}, "values": {"unscreened_plasma_energy_of_free_electrons_eV": 3.13, "lowest_plasmon_eV": 10.95, "interband_onset_eV": null, "reflectance_percent": {"450 nm": 61, "550 nm": 60, "633 nm": 58, "650 nm": 57}, "permittivity_at_633_nm": {"ε1": -4.7, "ε2": 18}, "dip_in_reflectance": {"wavelength_nm": 670, "reflectance_percent": 57}, "interband_ε2": {"0.5 eV": 106, "0.75 eV": 69, "1 eV": 36, "1.25 eV": 25, "1.5 eV": 16, "2 eV": 18, "3 eV": 8.2, "5 eV": 5.5}, "plasmonic_quality_−ε1/ε2_at_633_nm": 0.26, "colour_CIELAB": {"L*": 82, "a*": -1, "b*": -1, "C*": 2}, "sunlight_absorbed_by_an_opaque_piece_percent": 35, "daylight_through_a_10_nm_film_percent": 25, "absorption_of_a_small_sphere_in_water_um2_per_um3": {"400 to 700 nm": 20, "700 to 1350 nm": 5.9}, "mean_interband_ε2_from_800_to_2500_nm": 45}, "ground_state": {"method": "r²SCAN", "program": "dft", "energy_above_hull_meV_per_atom": 57, "magnetic_order": "none"}, "notes_on_the_results": {"notes": ["With the transitions between bands, the lowest plasmon lies at 10.95 eV, where the mean ε₁ rises through zero and ε₂, with the free electrons' part, is 0.17.", "Up to 8 eV, the mean ε₂ of the transitions between bands has a local peak of 6.1 at 4.6 eV. It is already over 1 at 0.3 eV, the lowest energy that is looked at, so no onset is given. A clear window, in which it stays under 1 just above the plasmon, is looked for only where the plasmon lies under 5 eV.", "Between 0.5 and 5 eV, a small sphere of it in water absorbs with its most prominent peak at 4.24 eV, where its cross-section for each volume is 117 μm² per μm³ and ε is −3.5 + 3.9i. The sphere's plasmon needs ε₁ near −3.5 and a small ε₂."]}, "run_times": {"this_property": ["r²SCAN single point with independent-particle optics (6 atoms, 7×7×7 k-mesh, 95 bands, k·p interpolation between the k-points): 31 s on 4 vCPUs (AMD EPYC)."]}}